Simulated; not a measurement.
{"formula": "IrPTe", "space_group": "Pbca", "property": "point defect", "of": {"defect": "Se on P's site"}, "method": {"name": "HSE06 supercell at one k-point, with the atoms held where r²SCAN left them after a search in PBEsol, and corrected for its size", "program": "VASP 6.6.1, with our DFT code for the band gap and the permittivities, and pydefect 0.10.1 for the correction"}, "notes": ["Charges from +1 to −1 were calculated, in a supercell of 96 atoms whose images lie 12.2 Å apart. There, at one mean-value k-point, away from Γ, VASP relaxed ten defect structures with PBEsol, and then, with r²SCAN, the best at each charge that the defect held. A relaxation stops, often at its first step in the second functional, once it is predicted to gain under 4 meV more in the first or 8 meV in the second, and that gain is counted. One that runs out of steps may have up to 50 meV left. The size correction (after Kumagai and Oba) uses a static permittivity of 20 to 24 by axis.", "VASP then ran HSE06 on three of the defect's structures and on the perfect cell, with the atoms held. Those are the states that were stable in r²SCAN or might become so, and the hybrid hasn't tested any other charge. The valence-band top is the perfect cell's highest level, moved by r²SCAN's step from its k-point to the true top, and the gap of 1.5 eV is HSE06's by our DFT code. These values leave out spin–orbit coupling, which hardly changes the ground state's gap.", "Only the nearest neighbours are listed, so longer bonds may be left out.", "The remaining notes are on the crystal's structure and ground state.", "A real form can lie above another if it is made at high pressure or temperature. DFT can also misrank two forms, as r²SCAN puts rutile above anatase, and hcp Co above bcc."], "caution": "The crystal's structure or ground state is in some doubt; see the notes after the results.", "values": {"host_band_gap_eV": 1.53, "stable_charges": [1, 0], "further_charges_may_be_stable": true, "transition_levels": [{"charges": "+1/0", "above_valence_band_eV": 1.39, "below_conduction_band_eV": 0.13}]}, "structure": {"cell": {"a": 6.069, "b": 6.089, "c": 12.305}, "sites": [["Ir", "8c", 0.0209, 0.174, 0.1418], ["P", "8c", 0.123, 0.5455, 0.1898], ["Te", "8c", 0.1197, 0.2112, 0.9271]], "relaxed_in": "r²SCAN", "starting_structure": "a calculated one from the Materials Project"}, "ground_state": {"method": "r²SCAN", "program": "our DFT code", "energy_above_hull_meV_per_atom": 36, "magnetic_order": "none"}, "notes_on_the_results": {"notes": ["As the Fermi level rises through the gap, the defect's charge goes from +1 to 0. (+1/0) lies 1.39 eV above the valence-band top and 0.13 eV below the conduction-band bottom. No negative state was found to be stable in the gap (though the crossing (0/−1) lies only 0.13 eV inside the conduction band).", "Counting from the valence-band top, the study from r²SCAN's energies, in the same gap, has (+1/0) at 1.50 eV.", "At a charge of +1, it has 3 Ir at 2.46 to 2.51 Å and 1 Te at 2.61 Å, where P had 3 Ir at 2.37 to 2.42 Å and 1 Te at 2.54 Å. At a charge of 0, with one unpaired electron and 47% of the atoms' spin on one Te and one Se, it has 3 Ir at 2.46 to 2.50 Å and 1 Te at 2.73 Å, where P had 3 Ir at 2.37 to 2.42 Å and 1 Te at 2.54 Å.", "This method has missed carriers that trap themselves on low-spin Co in its oxides, so it may miss one on Ir here, and a level near a band edge may in truth be deeper. At a charge of −1 the extra electrons spread widely from each of the search's usual starting structures that settled in PBEsol, whose conduction band lies too low. So four distorted starting structures were relaxed again at a k-point where that band lies 0.33 eV higher. The lowest structure that kept those electrons localised wasn't the best at that charge back at the usual k-point. A DX centre isn't ruled out.", "The remaining notes are on the crystal's structure and ground state.", "Another structure of this formula, one built by analogy with a form of IrAsTe, in space group P2_13, lies 28 meV per atom below the crystal.", "Without spin–orbit coupling, a narrow gap in r²SCAN of a compound of Sb, Te, Hg or Tl can be too wide as well as too narrow."], "on_the_method": {"known_error": "Twenty donors' levels were 0.13 eV from measured ones on average, but the eight deeper than 0.1 eV were 0.3 off and the worst 1.2."}}, "run_times": {"this_property": ["Our DFT code, r²SCAN single point (24 atoms, 24 k-points): 15 s on 4 vCPUs (AMD EPYC).", "Our DFT code, HSE06 single point with band energies (24 atoms, 75 k-points, bands at 4 k-points): 6.2 min on 32 vCPUs (AMD EPYC).", "Our DFT code, r²SCAN single point with band energies (24 atoms, 75 k-points, bands at 4 k-points): 10 s on 16 vCPUs (AMD EPYC).", "Our DFT code, r²SCAN DFPT Γ-point phonons, permittivity and Born charges with their ground state (24 atoms, 48 k-points, further k-points of its own for the field's response): 3.3 min on 16 vCPUs (AMD EPYC).", "pydefect, finite-size charge corrections, 13 runs: 2 to 3 s each on 4 vCPUs, summing to 28 s.", "Its runs, timed or not, include those on the perfect crystal, and the semilocal search for the defect's structures."]}}